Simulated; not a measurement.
{"formula": "Li3NdPm2Te6", "space_group": "C2/m", "property": "band gap", "method": {"name": "HSE06, without phonons or spin–orbit coupling, but for the values that name the coupling", "program": "our DFT code", "known_error": "In our tests on six semiconductors with 4f electrons in the core, HSE06's gap was narrower than the measured one, mostly an edge of absorption, by 0.35 eV on average and by up to 0.6."}, "notes": ["HSE06's band edges were sought on its k-mesh, at points where the ground state's bands lie at or near their edges, and where its own levels pointed to a narrower gap. So a place that symmetry doesn't fix is usually taken from those bands, and is only rough.", "Real 4f levels can lie within the gap, and absorb light below it.", "Coordinates of k are in the reciprocal axes of the conventional cell.", "The remaining notes are on the crystal's structure and ground state.", "Nd and Pm are calculated as trivalent, with their 4f electrons held in the core, so those moments and levels are left out. Their PAW files are pslibrary's, regenerated with an added f projector that was set by agreement with VASP.", "The ground state's values with spin–orbit coupling are our DFT code's without it, plus the changes that VASP finds in r²SCAN, since our DFT code can't add it with our PAW files that hold 4f electrons in the core."], "caution": "The crystal's structure or ground state is in some doubt; see the notes after the results.", "structure": {"cell": {"a": 7.658, "b": 13.263, "c": 7.501, "beta": 109.84}, "sites": [["Li", "2a", 0, 0, 0], ["Li", "4g", 0, 0.3334, 0], ["Nd", "2d", 0, 0.5, 0.5], ["Pm", "4h", 0, 0.1667, 0.5], ["Te", "4i", 0.2519, 0, 0.7613], ["Te", "8j", 0.2457, 0.1675, 0.239]], "relaxed_in": "r²SCAN+rVV10", "starting_structure": "a calculated one from the Alexandria database"}, "values": {"band_gap_eV": 1.33, "gap_type": "indirect", "valence_top_at": "Γ", "conduction_bottom_at": "zone-boundary point k = (0, 1, 0)", "least_direct_gap_eV": 2.03, "least_direct_gap_at": "near k = (0.46, 0.52, −0.5)", "band_gap_with_spin_orbit_eV": 1.09, "least_direct_gap_with_spin_orbit_eV": 1.97}, "ground_state": {"method": "r²SCAN+rVV10", "program": "our DFT code", "energy_above_hull_meV_per_atom": 0, "band_gap_eV": 1.02, "band_gap_with_spin_orbit_eV": 0.78, "magnetic_order_without_4f_moments": "none"}, "notes_on_the_results": {"notes": ["The gap with spin–orbit coupling is HSE06's, less the 0.24 eV that the coupling takes from the gap in VASP's r²SCAN on this structure. That is only an estimate, and may be too wide, since VASP's band edges weren't searched for. The least direct gap with it is estimated in the same way. The coupling can't be added in our DFT code, since our PAW files with 4f electrons in the core are only scalar-relativistic.", "The remaining notes are on the crystal's structure and ground state.", "The ground state's band edges weren't searched for again with spin–orbit coupling, so its gap with that may be too wide."]}, "run_times": {"this_property": ["Our DFT code, HSE06 single point with band energies (12 atoms, 36 k-points, bands at 3 k-points): 3.5 min on 16 vCPUs (Intel Xeon)."]}}